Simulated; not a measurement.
{"formula": "CaMgIr", "space_group": "P-62m", "property": "optical response and colour of a metal", "method": {"name": "r²SCAN", "program": "dft", "known_error": "In our tests on 21 metals, its reflectance near 633 nm missed the measured one by 4 percentage points in the median, but by 19 to 28 in copper, TiN and AuAl₂, and in an earlier test by 38 in VN."}, "notes": ["The spectrum is that of independent particles, without local fields or spin–orbit coupling. The free electrons' damping isn't calculated, but taken as 0.1 eV. The transitions between bands are smeared by 0.1 eV, and their lifetimes, which would smooth peaks and dips, are left out.", "A reflectance is a flat surface's at normal incidence, and the colour is that of its mirror reflection in daylight. They and ε are means over polarisations. The film is free-standing and has that mean ε, and the sunlight is AM1.5G. The sphere is far smaller than the wavelength, and a value for a range is a mean over photon energy. The dip is the lowest clear local minimum from 390 to 750 nm, and its place is only rough.", "The lowest plasmon is taken as the first energy at which ε₁ rises through zero with an ε₂ under 2, or under 5 if that zero is sharp. The strongest peak of energy loss can lie far higher. Over 8 eV ε₁ often grazes zero, so the plasmon can be many eV wide, and another zero could have counted. Its energy hasn't been tested against measurement."], "structure": {"cell": {"a": 7.087, "c": 4.26}, "sites": [["Ca", "3f", 0.4188, 0, 0], ["Mg", "3g", 0.7557, 0, 0.5], ["Ir", "1a", 0, 0, 0], ["Ir", "2d", "1/3", "2/3", 0.5]], "relaxed_in": "r²SCAN", "starting_structure": "a calculated one from the Alexandria database"}, "values": {"unscreened_plasma_energy_of_free_electrons_eV": 3.09, "least_unscreened_plasma_energy_over_polarisations_eV": 2.97, "polarisation_of_plasmon_and_onset": "none, as they are those of the mean ε", "lowest_plasmon_eV": 8.59, "interband_onset_eV": null, "reflectance_percent": {"450 nm": 51, "550 nm": 52, "633 nm": 58, "650 nm": 60}, "permittivity_at_633_nm": {"ε1": -4.6, "ε2": 15}, "dip_in_reflectance": {"wavelength_nm": 460, "reflectance_percent": 50}, "interband_ε2": {"0.5 eV": 49, "0.75 eV": 43, "1 eV": 24, "1.25 eV": 31, "1.5 eV": 31, "2 eV": 15, "3 eV": 13, "5 eV": 2.7}, "plasmonic_quality_−ε1/ε2_at_633_nm": 0.3, "colour_CIELAB": {"L*": 78, "a*": 4, "b*": 1, "C*": 4}, "sunlight_absorbed_by_an_opaque_piece_percent": 42, "daylight_through_a_10_nm_film_percent": 29, "width_of_hyperbolic_range_eV": 0.0, "absorption_of_a_small_sphere_in_water_um2_per_um3": {"400 to 700 nm": 18, "700 to 1350 nm": 4.8}, "mean_interband_ε2_from_800_to_2500_nm": 35}, "ground_state": {"method": "r²SCAN", "program": "dft", "energy_above_hull_meV_per_atom": 70, "magnetic_order": "none"}, "notes_on_the_results": {"notes": ["The free electrons' plasma energy is 3.09 eV (3.0 across c and 3.3 along c). The mean ε₁ first rises through zero at 0.51 eV, but with an ε₂ of 56 that is too damped to count as a plasmon. The lowest zero that is sharp, or has little loss, is the plasmon at 8.59 eV.", "Up to 8 eV, the mean ε₂ of the transitions between bands has local peaks of 31 at 1.4 eV and 4.3 at 5.9 eV. It is already over 1 at 0.3 eV, the lowest energy that is looked at, so no onset is given. A clear window, in which it stays under 1 just above the plasmon, is looked for only where the plasmon lies under 5 eV.", "At 633 nm, by axis, ε is −8.4 + 14i across c and 3.0 + 17i along c. Depending on the polarisation, it reflects 63% across c and 49% along c, a contrast of 14 points.", "Between 0.5 and 5 eV, a small sphere of it in water absorbs with its most prominent peak at 4.88 eV, where its cross-section for each volume is 165 μm² per μm³ and ε is −3.3 + 3.1i for the polarisation that absorbs most. The sphere's plasmon needs ε₁ near −3.5 and a small ε₂.", "From 1.49 eV to 2.49 eV, ε₁ is negative for one polarisation and positive for another, and that is the widest of several such stretches. But to count as hyperbolic it has to be larger in size than ε₂ in both, and no such range is 0.05 eV wide. Within that stretch it comes nearest at 2.04 eV, where ε is −6.1 + 14i across c and 3.5 + 18i along c."]}, "run_times": {"this_property": ["r²SCAN single point with independent-particle optics (9 atoms, 360 k-points, 141 bands, k·p interpolation between the k-points): 2.3 min on 4 vCPUs (Intel Xeon)."]}}